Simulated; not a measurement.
{"material": "amorphous Al₆₅Si₁₉La₁₆ oxide", "nominal_atomic_percent": {"Al": 25.05, "La": 6.17, "O": 61.46, "Si": 7.32}, "how_its_cells_were_made": "The learned potential PET-MAD-S 1.6 cooled 6 melts of about 97 atoms (starting temperature 3100 to 4000 K) at 69 to 88 K/ps, with its pressure corrected to DFT's, to 45% of their starting temperature, and then to 300 K in a few ps. VASP, in r²SCAN+rVV10 without spin, then relaxed each glass's atoms and volume at 0 K. Springs kept the hot anions from pairing. So fast a quench leaves more disorder than a real glass has, and the composition may really crystallise or unmix.", "cell": "Number 1 of 6. One cell's values scatter about the glass's.", "atoms_in_the_cell": {"Al": 24, "La": 6, "O": 59, "Si": 7}, "structure": {"method": "A learned potential's quench, last relaxed in r²SCAN+rVV10 by our DFT code.", "cubic_cell_side_angstrom": 10.562, "positions_angstrom": {"Al": [[4.12, 4.74, 8.43], [0.5, 5.49, 0.33], [0.99, 8.77, 1.15], [3.1, 10.46, 0.61], [2.8, 1.93, 9.5], [0.81, 2.78, 7.09], [8.61, 4.81, 10.32], [3.5, 1.55, 5.43], [0.37, 7.18, 5.1], [10.1, 9.68, 3.84], [0.97, 1.76, 4.59], [5.81, 10.32, 2.51], [4.82, 7.87, 4.45], [5.31, 8.32, 7.41], [6.75, 7.79, 0.99], [5.23, 5.37, 2.52], [8.77, 9.53, 1.17], [3.41, 4.8, 0.5], [2.2, 6.71, 2.7], [1.61, 2.77, 1.69], [9.54, 2.51, 10.24], [5.3, 0.68, 7.92], [0.47, 0.28, 9.23], [2.93, 9.72, 3.49]], "La": [[3.13, 4.7, 5.04], [5.79, 2.29, 0.37], [8.57, 0.4, 6.96], [8.45, 5.25, 3.18], [2.29, 9.36, 6.92], [9.55, 7.91, 8.79]], "O": [[10.55, 2.16, 1.16], [1.07, 6.99, 1.36], [6.23, 9.8, 7.7], [2.22, 0.1, 9.59], [0.12, 9.85, 7.78], [6.05, 6.77, 7.58], [2.18, 2.61, 5.94], [9.39, 5.67, 1.07], [8.17, 8.3, 0.04], [3.31, 3.66, 9.55], [4.82, 4.05, 1.29], [4.47, 1.3, 9.28], [9.43, 1.16, 9.16], [6.32, 4.09, 3.37], [7.09, 9.2, 2.06], [6.61, 7.88, 4.83], [9.17, 7.04, 4.78], [10.49, 9.56, 10.48], [4.04, 0.6, 6.72], [10.37, 1.79, 6.01], [6.75, 2.46, 5.38], [3.55, 5.9, 1.99], [4.77, 0.09, 1.15], [0.82, 7.06, 6.82], [8.1, 5.9, 9.07], [1.99, 10.04, 2.03], [10.36, 0.84, 3.5], [1.58, 2.91, 3.41], [1.71, 4.39, 0.99], [0.83, 6.26, 9.23], [7.95, 3.23, 0.09], [4.19, 8.26, 6.04], [2.74, 1.79, 0.77], [2.8, 8.56, 0.32], [0.72, 8.88, 4.84], [8.58, 9.69, 4.73], [8.92, 3.01, 3.07], [1.25, 6.03, 4.09], [8.38, 8.43, 6.88], [0.47, 4.49, 7.11], [4.73, 9.66, 3.72], [7.32, 4.46, 7.0], [6.61, 1.93, 7.79], [3.62, 6.11, 9.83], [6.3, 1.43, 2.91], [4.78, 6.07, 4.17], [8.57, 0.71, 1.48], [6.66, 6.29, 1.92], [5.79, 4.65, 9.09], [10.18, 4.1, 9.86], [5.35, 7.9, 0.06], [4.76, 3.75, 6.87], [3.0, 7.98, 3.61], [4.39, 2.57, 4.33], [2.83, 5.48, 7.39], [3.89, 8.4, 8.53], [2.35, 0.42, 4.64], [10.02, 8.92, 2.29], [1.24, 2.01, 8.58]], "Si": [[5.99, 2.62, 3.93], [3.89, 7.72, 10.02], [9.48, 1.7, 2.37], [6.31, 3.2, 6.79], [1.25, 5.75, 7.73], [6.8, 5.51, 8.17], [8.08, 8.21, 5.3]]}}, "density": {"method": "The volume that VASP's r²SCAN+rVV10 gave after the learned potential's quench.", "known_error": "It was 4% from the measured density (root mean square) in 45 oxide glasses and dense films.", "g_per_cm3": 3.69}, "thermal_conductivity": {"method": "Calculated by the harmonic theory of Allen and Feldman, in r²SCAN+rVV10 without spin, by our plane-wave PAW DFT code. That relaxed the cell's atoms again at its volume, to 0.003 eV/Å, and found its force constants by perturbation theory, at 500 eV and Γ. They were interpolated to 4×4×4 wavevectors, with the long-ranged forces of the Born charges. A mode's diffusivity sums its couplings to the others by the heat flux, and we gave that sum's delta function a Gaussian's standard deviation of 1.5 meV, which is four spacings of the lower half of the modes. The modes have Bose–Einstein statistics, and the structure is frozen at every temperature. Anharmonicity, the long free paths of sound waves, any electrons' heat and a film's interfaces are left out.", "known_error": "It usually reads low, and it failed its check on films. For about 55 bulk oxide glasses at room temperature, it gave a median 0.8 of the measured value, and 0.65 to 1.1 for eight in ten. About a quarter of those were measured as diffusivities, which we multiplied by our own heat capacities. For 19 oxide and nitride films the median was 0.8 too, but that range was 0.5 to 1.6, and it predicted the changes between one laboratory's films no better than assuming none. In–Zn and In–Ga–Zn oxides read 0.45 to 0.75, and no oxide of Hf or Zr could be checked. Other temperatures are nearly unchecked, and the cold values can be much lower still, as Si₃N₄'s was at 100 K.", "at_300_k_w_per_m_k": 0.984, "along_x_y_and_z_at_300_k_w_per_m_k": [0.875, 1.08, 1.0], "by_temperature_w_per_m_k": {"100 K": 0.417, "150 K": 0.625, "200 K": 0.782, "250 K": 0.898, "300 K": 0.984, "400 K": 1.1, "500 K": 1.16, "600 K": 1.2}}, "dielectric_response": {"method": "Perturbation theory in r²SCAN+rVV10 by our DFT code, on a shifted 2×2×2 mesh, with the ions' part from the harmonic modes at Γ. One soft mode can dominate that part in a cell.", "known_error": "These weren't themselves checked against measurements. In 356 oxide cells both constants were a median 2% above those of a method in VASP, whose static constant erred by about 25% against measured oxides. That one was 1.6 to 1.8 times too high for five of nine films with much La or Zr, and only 0.4 to 0.6 of the four highest measured constants, those of Nb₂O₅, SrTa₂O₆, LaLuO₃ and a bismuth borate.", "electronic_dielectric_constant": 2.94, "static_dielectric_constant": 9.3, "mean_born_charges_e": {"Al": 2.73, "La": 3.96, "O": -1.89, "Si": 3.2}}, "run_times": ["r²SCAN+rVV10 relaxation, perturbation theory with a field and Allen–Feldman sums in our DFT code (96 atoms): 344 s on 16 vCPUs (AMD EPYC)."]}